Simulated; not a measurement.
{"formula": "Al2TiO5", "space_group": "Cmcm", "property": "core-level shift in X-ray photoemission", "of": {"line": "O 1s", "reference": "IrO₂, in space group 136"}, "method": {"name": "r²SCAN without spin–orbit coupling, with a core electron taken out of one atom in a supercell of 80 atoms, and the valence electrons relaxed (ΔSCF). Our own script subtracts the reference crystal's result", "program": "VASP 6.6.1, with our DFT code and pydefect 0.10.1 for a charged supercell's images", "known_error": "In our tests on 16 lines of oxides with a gap, 11 shifts were 0.4 to 1.5 eV above the measured ones, by 1.1 on average, and the others, which were Ti's and those of the narrow-gap Bi₂O₂Se, were up to 0.8 below them."}, "notes": ["The hole leaves the supercell charged. The screening part includes a correction of +0.57 eV for its periodic images, with the electrons' permittivity of 3.7 to 4.1 that our DFT code gives in r²SCAN.", "Counted from the valence band's top, as the known error's measurements of such crystals are too, a shift tells as much of that top as of the atom's charge. Counted from the Fermi level, as most spectra are, the line would lie higher by up to that top's real distance from the conduction band. The top is r²SCAN's, whose error differs between kinds of state, so a small shift between two crystals with unlike tops may be the functional's.", "The sites of O are numbered as the structure lists them, and a value without a site is the mean over its atoms.", "A positive shift is a higher binding energy than the reference's. The initial-state part is from the level's depth in the ground state, and the screening part is positive where the hole is screened less well than in the reference. Satellites, vibrations and surfaces are left out.", "The level's depth is from the crystal's own cell, and the screening part from two runs of the supercell with the same settings, with the hole and without. There the hole's atom is a species of its own, and the others may have softer PAW files.", "The reference was calculated at its measured structure.", "The remaining notes are on the crystal's structure and ground state.", "In a wide-gap oxide of Ti, V, Nb, Ta, Mo or W, the gap in r²SCAN is typically 0 to 15% below the measured edge of absorption, by our tests."], "values": {"binding_energy_from_the_valence_band_top_eV": 528.36, "binding_energy_shift_eV": -1.64, "initial_state_part_eV": -3.67, "screening_part_eV": 2.04, "binding_energy_from_the_valence_band_top_by_site_eV": {"O1": 528.78, "O2": 528.18, "O3": 528.34}, "binding_energy_shift_by_site_eV": {"O1": -1.22, "O2": -1.82, "O3": -1.66}, "initial_state_part_by_site_eV": {"O1": -2.96, "O2": -3.77, "O3": -3.94}, "screening_part_by_site_eV": {"O1": 1.74, "O2": 1.95, "O3": 2.27}, "counted_from": "the valence band's top", "reference_counted_from": "the Fermi level"}, "structure": {"cell": {"a": 3.592, "b": 9.347, "c": 9.671}, "sites": [["Al", "8f", 0, 0.1405, 0.0557], ["Ti", "4c", 0, 0.8159, 0.25], ["O", "4c", 0, 0.2359, 0.25], ["O", "8f", 0, 0.0445, 0.617], ["O", "8f", 0, 0.3125, 0.5665]], "relaxed_in": "r²SCAN", "starting_structure": "a calculated one from the Materials Project"}, "ground_state": {"method": "r²SCAN", "program": "our DFT code", "energy_above_hull_meV_per_atom": 23, "magnetic_order": "none"}, "run_times": {"this_property": ["Our DFT code, r²SCAN DFPT permittivity and Born charges with their ground state (16 atoms, 80 k-points, further k-points of its own for the field's response): 9 s on 16 vCPUs (AMD EPYC).", "pydefect, image-charge correction: 1 s on 4 vCPUs (Intel Xeon).", "Its runs, timed or not, include those on its reference."]}}